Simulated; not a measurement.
{"formula": "TaNbGe", "space_group": "Fmmm", "property": "electric field gradients and quadrupole couplings", "method": {"name": "r²SCAN", "program": "dft", "known_error": "In our tests on 74 crystals, 83 quadrupole couplings of various elements lay typically 10% from the measured ones, and within 25% four times in five, though small ones can be far off."}, "notes": ["The gradients are for atoms at rest. Vzz is the tensor's principal value of largest size. A coupling is the size of eQVzz/h, for the isotope's tabulated quadrupole moment Q (Stone, IAEA, INDC(NDS)-0833, 2021).", "Spin–orbit coupling is left out, which can move the gradients at and beside Ta. In our tests it moved some heavy elements' by next to nothing, and Bi's in Bi₂Se₃ by over half."], "caution": "Some of these results are doubtful; see the notes after them.", "structure": {"cell": {"a": 5.277, "b": 8.75, "c": 8.776}, "sites": [["Ta", "8i", 0, 0, 0.16], ["Nb", "8h", 0, 0.3397, 0], ["Ge", "8f", 0.25, 0.25, 0.25]], "relaxed_in": "r²SCAN", "starting_structure": "a calculated one from the Alexandria database"}, "values": {"sites": {"Ta": {"Vzz_1e21_V_per_m2": -9.9, "asymmetry": 0.98, "isotope": "181Ta", "quadrupole_coupling_size_MHz": 759, "highest_NQR_line_MHz": 146}, "Nb": {"Vzz_1e21_V_per_m2": 4.15, "asymmetry": 0.87, "Vzz_axis": "along c", "isotope": "93Nb", "quadrupole_coupling_size_MHz": 32.1, "highest_NQR_line_MHz": 5.01}, "Ge": {"Vzz_1e21_V_per_m2": 12.7, "asymmetry": 0.0, "isotope": "73Ge", "quadrupole_coupling_size_MHz": 60.4, "highest_NQR_line_MHz": 10.1}}}, "ground_state": {"method": "r²SCAN", "program": "dft", "energy_above_hull_meV_per_atom": 90, "magnetic_order": "none"}, "notes_on_the_results": {"notes": ["By Löwdin's projections, Nb's d orbitals hold 4.34 electrons, and dxy + dx²−y² − (dxz + dyz)/2 − dz² is +0.06, with z along the axis of Vzz. These counts move charge from anions to cations, so they compare only between sites with like neighbours, and to about 0.03 electron. A positive imbalance makes Vzz more positive, but uneven p orbitals, which aren't counted, often outweigh it.", "At Ta and Ge, a coarser mesh of k-points may change the gradient by up to a quarter, or by 0.04 × 10²¹ V/m² where it is small.", "Where the asymmetry is near 1, Vzz's sign and axis say little.", "The remaining notes are on the crystal's structure and ground state.", "The crystal lies 90 meV per atom above another structure of this formula, one built by analogy with a form of NbPtGe, in space group Pnma."]}, "run_times": {"this_property": ["r²SCAN single point with electric field gradients (6 atoms, 16×16×16 k-mesh): 25 s on 16 vCPUs (Intel Xeon).", "r²SCAN single point with electric field gradients (6 atoms, 1,920 k-points): 57 s on 4 vCPUs (Intel Xeon).", "r²SCAN single point (6 atoms, 864 k-points): 41 s on 4 vCPUs (Intel Xeon).", "Together these used 13 vCPU-minutes."]}}